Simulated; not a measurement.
{"formula": "GeS2", "space_group": "Fdd2", "property": "point defect", "of": {"defect": "Ge vacancy", "site": ["Ge", "8a", 0, 0, 0]}, "method": {"name": "r²SCAN+rVV10 supercell at one k-point, searched from several starting structures in PBEsol, corrected for its size, and set against HSE06's band edges", "program": "VASP 6.6.1, with our DFT code for the band edges and the permittivity, and pydefect 0.10.1 for the correction"}, "notes": ["Charges from +2 to −4 were calculated, in a supercell of 54 atoms whose images lie 11.8 Å apart. There, at one mean-value k-point, away from Γ, VASP relaxed 50 defect structures with PBEsol, and then, with r²SCAN+rVV10, the best at each charge that the defect held. A relaxation stops, often at its first step in the second functional, once it is predicted to gain under 4 meV more in the first or 8 meV in the second, and that gain is counted. One that runs out of steps may have up to 50 meV left. The size correction (after Kumagai and Oba) uses a static permittivity of 5.3 to 8.5 by axis. Of two sites it is on the one that is lowest at a charge of −4, by 0.08 eV in PBEsol. Its other charges were started only there, and on another site its levels may differ.", "The remaining notes are on the crystal's structure and ground state.", "The gap in r²SCAN+rVV10 is typically 20 to 30% too narrow, by our tests."], "caution": "Some of these results are doubtful; see the notes after them.", "values": {"stable_charges": null, "transition_levels": null, "formation_energy_with_fermi_level_at_valence_band_top_eV": null, "formation_energy_with_fermi_level_in_mid_gap_eV": null}, "structure": {"cell": {"a": 11.762, "b": 22.524, "c": 6.885}, "sites": [["Ge", "8a", 0, 0, 0], ["Ge", "16b", 0.1243, 0.1124, 0.2664], ["S", "16b", 0.0497, 0.4258, 0.3032], ["S", "16b", 0.0595, 0.3716, 0.8175], ["S", "16b", 0.0908, 0.2712, 0.4115]], "relaxed_in": "r²SCAN+rVV10", "starting_structure": "a calculated one from the Materials Project"}, "ground_state": {"method": "r²SCAN+rVV10", "program": "our DFT code", "energy_above_hull_meV_per_atom": 6, "magnetic_order": "none"}, "notes_on_the_results": {"notes": ["The band edges are HSE06's, by our DFT code, 3.5 eV apart. Aligned by the mean electrostatic potential, HSE06's valence-band top lies 0.46 eV below r²SCAN+rVV10's, and its conduction-band bottom 0.31 eV above r²SCAN+rVV10's, whose gap is 2.75 eV with the supercell's settings. Unless it is said below, a deep level stays put while those edges move, so its depth changes by that edge's shift.", "The defect's levels aren't settled, since at a charge of −4 the whole cell rearranged. Started from the same rearrangement, the perfect supercell gains nothing that matters in PBEsol, so the rearrangement is the defect's own, and reaches too far for this cell.", "The study goes on without counting those runs of the defect, so none of the numbers below is settled. As the Fermi level rises through the gap, the defect's charge goes from +2 to +1, then 0, then −2. (+2/+1) lies 0.53 eV above the valence-band top and 2.99 eV below the conduction-band bottom. (+1/0) lies 0.91 eV above the valence-band top and 2.61 eV below the conduction-band bottom. (0/−2) lies 2.70 eV above the valence-band top and 0.83 eV below the conduction-band bottom. It takes more than one electron at once (negative U), and there the charge −1 lies 0.12 eV higher.", "At a charge of −2, one S atom nearby moves 1.0 Å towards the site, and then has 1 S at 2.03 Å and 1 Ge at 2.25 Å, while one other S atom moves 0.8 Å. At a charge of 0, one S atom nearby moves 1.1 Å, and then has 1 S at 2.08 Å and 1 Ge at 2.23 Å, while 3 other S atoms move 0.6 to 1.0 Å, and 4 atoms have between them formed 2 S–S bonds of 2.07 Å. At a charge of +1, with one unpaired electron and 75% of the atoms' spin on three S, one S atom nearby moves 1.1 Å towards the site, and then has 1 S at 2.01 Å and 1 Ge at 2.29 Å, while 3 other S atoms move 0.8 to 1.0 Å, and 4 atoms have between them formed 2 S–S bonds of 2.01 Å. At a charge of +2, one S atom nearby moves 2.4 Å, into the empty site, and then has 3 S at 2.06 to 2.10 Å.", "Formation energy, not settled: 1.46 eV with the Fermi level in mid-gap (0.01 eV at the valence-band top and −0.20 eV at the conduction-band bottom), under the conditions of growth that favour the defect most, with a chemical potential, counted from the element at 0 K, of −1.18 eV for Ge, in equilibrium with elemental S. Under the conditions that favour it least, it costs 1.18 eV more. Where the energy is below zero, the defect would form until it had moved the Fermi level.", "At a charge of −2 the defect can capture a hole from the valence-band top, which frees 2.58 eV. Its luminescence isn't settled, since its levels aren't, so these numbers are only for information. The atoms then move, by 7.5 amu^½ Å in mass-weighted distance, and give 0.65 eV to phonons, so the emission peaks at 1.92 eV. Of that relaxation, 0.09 eV is the correction for the cell's size, mostly for the ions' polarisation beyond it. The motion and its forces are only those within the cell. By the forces that set off that motion, the phonons' mean energy is 23 meV, and so the Huang–Rhys factor is 29. That makes the band 0.29 eV wide at half its height in the cold, and 0.45 eV at 300 K. The two states' parabolas cross 1.4 eV up, which is the classical barrier to capture without light. Any error in HSE06's gap passes into these energies. This capture is at the level (−1/−2), 2.58 eV above the valence-band top and 0.95 eV below the conduction-band bottom. That isn't among the levels above, since the state at a charge of −1 misses being stable by 0.12 eV where it comes nearest. In that state, with one unpaired electron and 91% of the atoms' spin on two S, one S atom nearby moves 1.0 Å, and then has 1 S at 2.06 Å and 1 Ge at 2.27 Å, while 2 other S atoms move 0.8 to 0.9 Å.", "At a charge of +2, +1, 0, −2 and −4 at least one starting structure didn't settle, or rearranged the whole cell, and is left out. At a charge of −2 or above, the vacancy's holes can bond the anions around it in many ways. So further starting structures brought those anions together, or moved one towards the empty site. The most promising new structures, if any, were also relaxed in r²SCAN+rVV10, and count where it finds them clearly lower. A still lower one isn't ruled out.", "These further numbers aren't settled. Another state at a charge of −4 isn't counted, since the whole cell rearranged. If it is counted, then by r²SCAN+rVV10's own states, at +2, +1, 0, −1, −2, −3 and −4, (−2/−4) lies 0.12 eV below the conduction-band bottom.", "At a charge of +2 it has in effect become S on Ge's site beside a vacancy of S. No barrier to that change was calculated, so a plain vacancy may persist, with other levels. Only the nearest neighbours are listed, so longer bonds may be left out.", "The remaining notes are on the crystal's structure and ground state.", "The crystal's relaxation began in space group Pc with 36 atoms in the primitive cell, and ended within 0.03 Å of the higher symmetry of space group Fdd2.", "The crystal lies 6 meV per atom above another structure of this formula, a measured one (COD 1528803) in space group I-42d."], "on_the_method": {"known_error": "This sort of defect wasn't checked systematically, but donors' levels deeper than 0.1 eV were 0.4 eV from measured ones on average, and anion vacancies' 0.6 eV; formation energies were 0.5 eV off for Schottky and Frenkel pairs, nearly all in halides, and a like calculation of neutral oxygen vacancies was 0.8 eV off."}}, "run_times": {"this_property": ["Our DFT code, r²SCAN single point, 2 runs (18 atoms): 14 s (20 k-points) and 30 s (96 k-points) on 4 vCPUs (AMD EPYC).", "Our DFT code, r²SCAN single point with band energies, 2 runs (18 atoms, 20 k-points): 13 s (bands at 37 k-points) and 17 s (bands at 55 k-points) on 16 vCPUs (AMD EPYC).", "Our DFT code, r²SCAN single point with band energies (18 atoms, 20 k-points, bands at 20 k-points): 24 s on 4 vCPUs (AMD EPYC).", "Our DFT code, HSE06 single point with band energies (18 atoms, 20 k-points, bands at 6 k-points): 32 min on 16 vCPUs (AMD EPYC).", "Our DFT code, r²SCAN single point with band energies (18 atoms, 63 k-points, bands at 4 k-points): 20 s on 4 vCPUs (AMD EPYC).", "Our DFT code, r²SCAN DFPT Γ-point phonons, permittivity and Born charges with their ground state (18 atoms, 32 k-points, further k-points of its own for the field's response): 71 s on 16 vCPUs (AMD EPYC).", "pydefect, finite-size charge corrections, 49 runs: 2 to 3 s each on 4 vCPUs, summing to 1.8 min.", "Its runs, timed or not, include those on the perfect crystal, and any on an element, but not those behind its hull of competing phases."]}}